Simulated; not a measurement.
{"formula": "C6H4N2O10Zn", "space_group": "C2/c", "property": "spin–orbit splittings at the band edges", "method": {"name": "r²SCAN with spin–orbit coupling", "program": "dft", "known_error": "In our tests on 11 semiconductors with no atom heavier than tellurium, r²SCAN's split-off energies were typically 5% under the measured ones (in Carrier and Wei, arXiv:cond-mat/0403409), while its gaps are usually too narrow, and its spin splittings have had only one test against measurement (Sakano et al., arXiv:1205.3005)."}, "notes": ["The bands, and so the gap, were made self-consistent with spin–orbit coupling, with no atom moved.", "The crystal has an inversion, which with time reversal keeps every level twofold, so no band's spins are split.", "Coordinates of k are in the reciprocal axes of the conventional cell.", "The remaining notes are on the crystal's structure and ground state.", "The gap in r²SCAN+rVV10 is typically 20 to 30% too narrow, by our tests."], "structure": {"cell": {"a": 16.36, "b": 6.374, "c": 9.704, "beta": 119.11}, "sites": [["Zn", "4e", 0, 0.0176, 0.25], ["C", "8f", 0.1544, 0.2342, 0.9745], ["C", "8f", 0.1839, 0.1421, 0.8592], ["C", "8f", 0.2243, 0.3265, 0.1143], ["O", "8f", 0.0459, 0.241, 0.4222], ["O", "8f", 0.0709, 0.2099, 0.9368], ["O", "8f", 0.1236, 0.0361, 0.7486], ["O", "8f", 0.1268, 0.4623, 0.2004], ["O", "8f", 0.2365, 0.1487, 0.626], ["N", "8f", 0.2032, 0.3851, 0.2356], ["H", "8f", -0.0012, 0.2729, 0.0417], ["H", "8f", 0.1052, 0.2146, 0.5164]], "relaxed_in": "r²SCAN+rVV10", "starting_structure": "a calculated one from the Materials Cloud three-dimensional crystals database, as copied in the data set Massive Atomic Diversity"}, "values": {"r²SCAN_gap_without_the_coupling_eV": 2.23, "r²SCAN_gap_with_the_coupling_eV": 2.23, "valence_top_at": "Γ", "conduction_bottom_at": "near k = (1, 0.22, 0)", "valence_spin_splitting_meV": 0, "valence_spin_splitting_coefficient_α_eV_Å": 0, "conduction_spin_splitting_meV": 0, "conduction_spin_splitting_coefficient_α_eV_Å": 0}, "ground_state": {"method": "r²SCAN+rVV10", "program": "dft", "energy_above_hull_meV_per_atom": 449, "magnetic_order": "none"}, "notes_on_the_results": {"notes": ["Without the coupling, neither edge is a threefold level that lies clear of the other bands, so no split-off energy is given."]}, "run_times": {"this_property": ["r²SCAN single point, 2 runs (46 atoms): 17 s (24 k-points) and 29 s (100 k-points) on 4 vCPUs (Intel Xeon).", "r²SCAN single point with band energies, 2 runs (46 atoms, 24 k-points): 35 s (bands at 29 k-points) and 57 s (bands at 75 k-points) on 4 vCPUs (Intel Xeon 6975P-C).", "r²SCAN+SOC single point with band energies (46 atoms, 24 k-points, with a search for the band edges over many further k-points): 1.8 min on 16 vCPUs (Intel Xeon).", "Together these used 38 vCPU-minutes."]}}